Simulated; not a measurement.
{"formula": "Ca2BiF2", "space_group": "I4/mmm", "property": "Bader charges", "method": {"name": "r²SCAN, with Bader's analysis of the density", "program": "our DFT code", "known_error": "In our tests on over 100 crystals, our DFT code's and VASP's mean charges of an element differed by 0.01 e in the median, and by about 0.3 e at most, in perchlorates, where our DFT code's match a calculation with all the electrons."}, "notes": ["A Bader charge is not an oxidation state: in a salt it's usually smaller, and in an alloy it also counts how the atoms share the space.", "Our own script averages the atoms' charges, and gives any maximum of the density on a bond between two like atoms of a non-metal or metalloid to those atoms.", "Electrons between the atoms, as in an electride, count as an atom's unless the density has a maximum there.", "The values leave out spin–orbit coupling."], "structure": {"cell": {"a": 3.858, "c": 13.617}, "sites": [["Ca", "4e", 0, 0, 0.3452], ["Bi", "2a", 0, 0, 0], ["F", "4d", 0, 0.5, 0.25]], "relaxed_in": "r²SCAN", "starting_structure": "a calculated one from the Alexandria database"}, "values": {"mean_charges_e": {"Ca": 1.56, "Bi": -1.38, "F": -0.87}, "mean_basin_volumes_Å3": {"Ca": 13.1, "Bi": 47.7, "F": 13.7}}, "ground_state": {"method": "r²SCAN", "program": "our DFT code", "energy_above_hull_meV_per_atom": 0, "magnetic_order": "none"}, "run_times": {"this_property": ["Our DFT code, r²SCAN single point with Bader charges (5 atoms, 972 k-points): 9 s on 4 vCPUs (AMD EPYC)."]}}